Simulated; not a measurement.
{"material": "amorphous Sr₀.₇Hf₀.₃O₁.₃ on monolayer MoS₂", "family": "amorphous insulators on monolayer channels", "design": {"channel": "MoS2", "host": "Sr", "guest": "Hf", "share": 0.3, "nitrogen": 0}, "what": "one periodic stack of amorphous Sr₀.₇Hf₀.₃O₁.₃ and monolayer MoS₂, with two interfaces", "formula": "Hf14Mo12Sr33H8O65S24", "method": "A stack is periodic, with one perfect trigonal prismatic sheet of 12 formula units between the two faces of a film of the insulator. The film was melted and quenched alone by the learned potential PET-MAD, with every mass set to 25 u, and four hydrogens on each face, which extra anions balance (two H₂O in an oxide). Restraints kept it within 21 Å, the anions apart, and each hydrogen on an anion near its face. That potential, with D3's dispersion, laid the sheet on the film and set the stack's height. Then r²SCAN+rVV10 relaxed its atoms for up to about eight steps at Γ, and r²SCAN at one other k-point lined up the sheet and the film's middle by the potentials at their atoms. The insulator's edges are medians over 6 cells of the glass alone, which PET-MAD quenched and r²SCAN relaxed. They are from PBE0 with 1/ε∞ of exact exchange, in one snapshot of PET-MAD's zero-point and 300 K vibrations. The sheet is cut from the 2H crystal, as r²SCAN+rVV10 relaxes that. Its edges are the free sheet's in HSE06, each moved as spin–orbit coupling moves r²SCAN's. The code is our DFT code, but for the crystal, the spin–orbit shifts and the glass's ε∞, which are VASP's.", "check_against_measurements": {"summary": "This method failed its check, against 20 barriers for holes by photoemission on MoS₂ and WS₂ of one or more layers. A change of insulator was 1.31 eV off (root mean square), where 0.5 was allowed and predicting no change gives 1.28. The values were 1.0 eV off, and the worst, one each of TiO₂ and ZnO, 2.5 eV. Three changes of channel on silica were 0.95 eV off, against 0.57. Six conduction edges by internal photoemission were from 0.4 eV too low to 1.4 eV too high. These figures are from before hydrogen was tethered to the anions in the melt. The channel's gap, which the barrier for electrons subtracts, is unchecked, as are the density, the permittivity and the bonds.", "properties": {}}, "caveats": ["The barriers rest on the dipoles of the film's faces, which the potential and the assumed amount of hydrogen set, and the standard errors leave that out. The potential feels no long-range field, and nothing keeps a film unpolarised. So a stack's barriers are for the film's middle, between faces whose own can differ by 2 eV. An insulator that is grown on a sheet may meet it quite differently, and its screening of the sheet's gap isn't included.", "A stack has a gap if r²SCAN gives it over 0.3 eV at its one k-point. The others are averaged in, and the mean is unsound if they are the majority.", "By our own rule, a cell is partly crystallised if its cations' strongest Bragg peak is over half a perfect crystal's. Glassy ones have 0.15 to 0.4 of it, and some lie between.", "The hybrid's gaps of these glasses can miss those of real films by about 2 eV either way. Silica's is 9.9 eV against a measured 8.9 (Afanas'ev and Stesmans, 2000).", "The quick quench leaves defects in some films, such as molecules of water, or silicon with under four anions."], "this_stack": {"electron_barrier_ev": null, "hole_barrier_ev": null, "r2scan_gap_at_one_k_point_ev": 0.112}, "mean_of_all_stacks": {"electron_barrier_ev": null, "hole_barrier_ev": null, "percent_with_a_gap": 25.0}, "partly_crystallised": false, "strongest_bragg_peak_of_the_cations": 0.254, "closest_pair_across_without_hydrogen": {"atoms": "S–O", "angstrom": 2.89}, "hydrogens_on_no_anion": 0, "quench_ps": 15.3, "structure_from_learned_potential": {"lattice_angstrom": [[11.0, 0.0, 0.0], [-5.5, 9.526, 0.0], [0.0, 0.0, 26.299]], "sites_fractional": [["Mo", 0.1633, 0.6669, 0.048], ["S", 0.8294, 0.3335, 0.9893], ["S", 0.8327, 0.3357, 0.1074], ["Mo", 0.3305, 0.0015, 0.0485], ["S", 0.9968, 0.6672, 0.9889], ["S", 0.9977, 0.6675, 0.1074], ["Mo", 0.1652, 0.168, 0.048], ["S", 0.8301, 0.8342, 0.9907], ["S", 0.8327, 0.834, 0.1087], ["Mo", 0.3316, 0.5006, 0.0482], ["S", 0.9969, 0.1659, 0.9892], ["S", 0.0001, 0.1698, 0.1068], ["Mo", 0.4992, 0.835, 0.0505], ["S", 0.1648, 0.501, 0.9887], ["S", 0.1621, 0.4987, 0.106], ["Mo", 0.4977, 0.335, 0.0488], ["S", 0.1643, 0.0005, 0.989], ["S", 0.1644, 0.0017, 0.1076], ["Mo", 0.6652, 0.6674, 0.0497], ["S", 0.332, 0.335, 0.989], ["S", 0.3308, 0.3346, 0.1076], ["Mo", 0.8329, 0.0014, 0.0501], ["S", 0.5005, 0.6704, 0.9906], ["S", 0.4978, 0.6664, 0.1087], ["Mo", 0.6651, 0.1695, 0.0498], ["S", 0.334, 0.8353, 0.9901], ["S", 0.3291, 0.8346, 0.1075], ["Mo", 0.8307, 0.5006, 0.0486], ["S", 0.4982, 0.168, 0.9901], ["S", 0.4964, 0.1679, 0.108], ["Mo", 0.9979, 0.8342, 0.0486], ["S", 0.6647, 0.5018, 0.99], ["S", 0.6648, 0.5001, 0.1085], ["Mo", 0.9966, 0.3332, 0.0474], ["S", 0.6669, 0.0038, 0.9934], ["S", 0.6661, 0.0032, 0.1096], ["O", 0.7936, 0.2392, 0.7043], ["O", 0.6042, 0.8924, 0.2272], ["O", 0.1502, 0.6551, 0.5692], ["O", 0.0046, 0.3317, 0.6233], ["Sr", 0.1703, 0.1364, 0.2816], ["Hf", 0.0108, 0.7075, 0.6073], ["Sr", 0.7782, 0.4543, 0.2855], ["O", 0.6209, 0.9865, 0.6421], ["O", 0.3778, 0.1615, 0.8254], ["O", 0.4514, 0.488, 0.4057], ["O", 0.8741, 0.7683, 0.6298], ["Sr", 0.7239, 0.4254, 0.6767], ["Hf", 0.6495, 0.4259, 0.5505], ["O", 0.8485, 0.1182, 0.5588], ["O", 0.2938, 0.8487, 0.7247], ["O", 0.3271, 0.2008, 0.3584], ["Sr", 0.27, 0.0392, 0.6892], ["Sr", 0.787, 0.0733, 0.2644], ["Hf", 0.9799, 0.1109, 0.7273], ["O", 0.3847, 0.5924, 0.6541], ["O", 0.351, 0.5466, 0.8817], ["O", 0.3237, 0.9482, 0.3781], ["O", 0.6286, 0.7514, 0.8238], ["O", 0.3025, 0.6765, 0.4143], ["O", 0.9613, 0.1547, 0.8041], ["Sr", 0.5288, 0.0993, 0.8708], ["O", 0.0871, 0.5289, 0.7787], ["O", 0.5956, 0.05, 0.3331], ["O", 0.0403, 0.0378, 0.5492], ["Hf", 0.5198, 0.3381, 0.7905], ["O", 0.6623, 0.3237, 0.4852], ["O", 0.1595, 0.2126, 0.4433], ["Hf", 0.4529, 0.1155, 0.3359], ["O", 0.1808, 0.9044, 0.6132], ["O", 0.6194, 0.9231, 0.8887], ["Hf", 0.792, 0.1787, 0.6319], ["O", 0.9832, 0.6095, 0.6716], ["Hf", 0.4538, 0.843, 0.3716], ["O", 0.6079, 0.7984, 0.3598], ["O", 0.4948, 0.7567, 0.5408], ["Hf", 0.9993, 0.1486, 0.4902], ["O", 0.8961, 0.9127, 0.87], ["O", 0.9856, 0.4475, 0.3423], ["O", 0.6015, 0.3257, 0.354], ["O", 0.3403, 0.7552, 0.3072], ["O", 0.1354, 0.3028, 0.7164], ["O", 0.6252, 0.569, 0.511], ["Sr", 0.4899, 0.6723, 0.265], ["Sr", 0.5561, 0.6699, 0.7354], ["Sr", 0.7393, 0.8641, 0.5953], ["Sr", 0.1202, 0.7017, 0.3523], ["O", 0.7255, 0.2938, 0.5939], ["Sr", 0.3793, 0.3752, 0.6776], ["O", 0.929, 0.6939, 0.4069], ["Sr", 0.7756, 0.6246, 0.8431], ["O", 0.9166, 0.2599, 0.4556], ["Hf", 0.4606, 0.4139, 0.3407], ["Sr", 0.4284, 0.2875, 0.4529], ["O", 0.5772, 0.4589, 0.6167], ["O", 0.7043, 0.5508, 0.7553], ["Sr", 0.1332, 0.0051, 0.8303], ["Sr", 0.637, 0.1012, 0.5143], ["Sr", 0.8082, 0.7635, 0.3419], ["O", 0.9522, 0.0172, 0.3315], ["O", 0.0452, 0.7685, 0.8036], ["O", 0.2935, 0.4062, 0.3061], ["Sr", 0.9159, 0.7627, 0.7217], ["Hf", 0.4501, 0.7362, 0.8517], ["Sr", 0.14, 0.5134, 0.6826], ["O", 0.8676, 0.5748, 0.5525], ["O", 0.5234, 0.4612, 0.8649], ["O", 0.8722, 0.955, 0.4565], ["Hf", 0.2063, 0.7368, 0.7868], ["Sr", 0.1854, 0.421, 0.3967], ["Sr", 0.9124, 0.7695, 0.4922], ["O", 0.037, 0.2007, 0.2283], ["Sr", 0.3937, 0.8922, 0.228], ["Sr", 0.7874, 0.0548, 0.3915], ["O", 0.4136, 0.4296, 0.7658], ["O", 0.335, 0.8358, 0.8489], ["O", 0.1384, 0.32, 0.5392], ["O", 0.6181, 0.5518, 0.2966], ["O", 0.3737, 0.0861, 0.2685], ["O", 0.911, 0.0675, 0.6541], ["Sr", 0.3826, 0.8118, 0.6118], ["Sr", 0.2138, 0.4059, 0.803], ["Sr", 0.9758, 0.4196, 0.5428], ["O", 0.2815, 0.6308, 0.2119], ["O", 0.1818, 0.9505, 0.4903], ["Sr", 0.5586, 0.0346, 0.7272], ["Sr", 0.8567, 0.3219, 0.7906], ["Hf", 0.065, 0.1875, 0.6005], ["O", 0.409, 0.0025, 0.5522], ["O", 0.0849, 0.0157, 0.7399], ["Sr", 0.401, 0.5104, 0.5657], ["O", 0.5544, 0.9431, 0.4396], ["Hf", 0.2629, 0.0595, 0.5558], ["Sr", 0.5684, 0.7178, 0.4573], ["Hf", 0.7718, 0.9655, 0.8209], ["O", 0.6823, 0.3468, 0.8323], ["O", 0.9657, 0.7088, 0.2835], ["O", 0.6664, 0.0633, 0.8069], ["O", 0.2329, 0.1809, 0.6238], ["Sr", 0.817, 0.4178, 0.4147], ["O", 0.8425, 0.3195, 0.2337], ["Sr", 0.1038, 0.4381, 0.2616], ["Sr", 0.3068, 0.8109, 0.4908], ["O", 0.4132, 0.2639, 0.5402], ["O", 0.3699, 0.6754, 0.7837], ["Sr", 0.1206, 0.0009, 0.405], ["O", 0.5041, 0.237, 0.7227], ["O", 0.7882, 0.9181, 0.7488], ["H", 0.0345, 0.2002, 0.1917], ["H", 0.9848, 0.7456, 0.2495], ["H", 0.8299, 0.3105, 0.1974], ["H", 0.2815, 0.6075, 0.1767], ["H", 0.8835, 0.9107, 0.9064], ["H", 0.4197, 0.5078, 0.8786], ["H", 0.6446, 0.9011, 0.9211], ["H", 0.519, 0.3999, 0.8918]]}, "structure_after_r2scan": {"lattice_angstrom": [[11.0, 0.0, 0.0], [-5.5, 9.526, 0.0], [0.0, 0.0, 26.299]], "sites_fractional": [["Mo", 0.1514, 0.7002, 0.0485], ["S", 0.8163, 0.3674, 0.9893], ["S", 0.8204, 0.3689, 0.1079], ["Mo", 0.3186, 0.0345, 0.0494], ["S", 0.9849, 0.7015, 0.9894], ["S", 0.9859, 0.701, 0.1084], ["Mo", 0.1525, 0.201, 0.0486], ["S", 0.8175, 0.8676, 0.9913], ["S", 0.8188, 0.868, 0.1096], ["Mo", 0.3185, 0.5344, 0.0486], ["S", 0.9839, 0.1986, 0.9892], ["S", 0.9859, 0.2029, 0.1071], ["Mo", 0.4867, 0.8688, 0.0505], ["S", 0.1527, 0.5347, 0.9885], ["S", 0.1484, 0.5318, 0.1068], ["Mo", 0.4848, 0.3682, 0.0492], ["S", 0.1523, 0.0336, 0.9896], ["S", 0.152, 0.035, 0.1086], ["Mo", 0.6517, 0.7009, 0.0501], ["S", 0.3189, 0.368, 0.9894], ["S", 0.318, 0.368, 0.1084], ["Mo", 0.8173, 0.0344, 0.05], ["S", 0.4863, 0.7028, 0.9907], ["S", 0.486, 0.7011, 0.1093], ["Mo", 0.6518, 0.2015, 0.05], ["S", 0.3208, 0.8684, 0.9902], ["S", 0.3167, 0.8665, 0.1086], ["Mo", 0.8188, 0.5351, 0.0491], ["S", 0.4854, 0.2011, 0.9901], ["S", 0.4844, 0.2015, 0.109], ["Mo", 0.9856, 0.8679, 0.0494], ["S", 0.652, 0.5355, 0.9901], ["S", 0.6519, 0.5335, 0.1089], ["Mo", 0.9846, 0.3675, 0.0475], ["S", 0.6516, 0.0368, 0.9917], ["S", 0.6523, 0.035, 0.1106], ["O", 0.7938, 0.225, 0.7047], ["O", 0.6127, 0.8868, 0.2198], ["O", 0.1476, 0.6427, 0.5686], ["O", 0.0058, 0.3176, 0.6234], ["Sr", 0.1777, 0.1347, 0.2805], ["Hf", 0.0085, 0.6933, 0.6063], ["Sr", 0.7923, 0.4498, 0.2883], ["O", 0.6217, 0.974, 0.6421], ["O", 0.3793, 0.1561, 0.8288], ["O", 0.4576, 0.485, 0.4027], ["O", 0.8731, 0.7554, 0.6306], ["Sr", 0.7213, 0.4095, 0.677], ["Hf", 0.6487, 0.41, 0.5506], ["O", 0.8503, 0.1052, 0.5583], ["O", 0.292, 0.8387, 0.7279], ["O", 0.3335, 0.1955, 0.3571], ["Sr", 0.2725, 0.0277, 0.6881], ["Sr", 0.7962, 0.068, 0.2627], ["Hf", 0.9807, 0.0985, 0.727], ["O", 0.3863, 0.582, 0.6556], ["O", 0.3562, 0.5379, 0.885], ["O", 0.3309, 0.9414, 0.376], ["O", 0.6333, 0.7407, 0.8257], ["O", 0.3087, 0.6692, 0.4125], ["O", 0.9637, 0.1422, 0.8048], ["Sr", 0.5284, 0.0874, 0.8704], ["O", 0.0894, 0.519, 0.7794], ["O", 0.5978, 0.0399, 0.3291], ["O", 0.044, 0.0254, 0.5469], ["Hf", 0.5229, 0.3289, 0.7912], ["O", 0.6678, 0.3102, 0.4859], ["O", 0.1696, 0.2074, 0.4431], ["Hf", 0.4581, 0.1093, 0.3341], ["O", 0.1773, 0.8905, 0.6128], ["O", 0.6282, 0.9136, 0.8924], ["Hf", 0.7943, 0.1664, 0.6321], ["O", 0.9807, 0.5938, 0.6702], ["Hf", 0.4591, 0.8366, 0.3705], ["O", 0.6139, 0.7937, 0.3563], ["O", 0.4939, 0.7424, 0.5405], ["Hf", 0.0064, 0.1413, 0.4884], ["O", 0.9014, 0.9037, 0.8709], ["O", 0.9925, 0.4401, 0.3418], ["O", 0.608, 0.3181, 0.3537], ["O", 0.3439, 0.7426, 0.3057], ["O", 0.1356, 0.2911, 0.7182], ["O", 0.6048, 0.5365, 0.5084], ["Sr", 0.5018, 0.6685, 0.2665], ["Sr", 0.5585, 0.6592, 0.7363], ["Sr", 0.7349, 0.8494, 0.5967], ["Sr", 0.1267, 0.6939, 0.3537], ["O", 0.7272, 0.2819, 0.5944], ["Sr", 0.377, 0.3626, 0.6786], ["O", 0.9319, 0.6807, 0.4065], ["Sr", 0.7809, 0.6159, 0.8421], ["O", 0.9249, 0.2523, 0.454], ["Hf", 0.4698, 0.4078, 0.3391], ["Sr", 0.4402, 0.2917, 0.4536], ["O", 0.5763, 0.4456, 0.6167], ["O", 0.7061, 0.5364, 0.7563], ["Sr", 0.1349, 0.9979, 0.8284], ["Sr", 0.6358, 0.0861, 0.5148], ["Sr", 0.8166, 0.7595, 0.343], ["O", 0.9551, 0.0147, 0.3279], ["O", 0.0474, 0.7573, 0.8059], ["O", 0.3049, 0.4027, 0.3035], ["Sr", 0.9206, 0.7482, 0.7217], ["Hf", 0.4559, 0.7265, 0.8531], ["Sr", 0.138, 0.4992, 0.6832], ["O", 0.864, 0.5657, 0.5512], ["O", 0.5299, 0.4529, 0.8667], ["O", 0.8854, 0.9495, 0.452], ["Hf", 0.2088, 0.7256, 0.7896], ["Sr", 0.1906, 0.4127, 0.3954], ["Sr", 0.9234, 0.7664, 0.4909], ["O", 0.0469, 0.1996, 0.2263], ["Sr", 0.3975, 0.8827, 0.23], ["Sr", 0.7924, 0.0478, 0.39], ["O", 0.4159, 0.419, 0.7665], ["O", 0.3398, 0.8254, 0.8522], ["O", 0.1397, 0.3084, 0.5389], ["O", 0.6294, 0.5477, 0.2964], ["O", 0.3747, 0.0767, 0.267], ["O", 0.9122, 0.0549, 0.6541], ["Sr", 0.3822, 0.7961, 0.6122], ["Sr", 0.2152, 0.3944, 0.8042], ["Sr", 0.974, 0.4054, 0.5431], ["O", 0.2939, 0.6231, 0.209], ["O", 0.1851, 0.9349, 0.4889], ["Sr", 0.5601, 0.0195, 0.7274], ["Sr", 0.858, 0.3108, 0.7907], ["Hf", 0.0641, 0.1719, 0.5992], ["O", 0.4065, 0.984, 0.5531], ["O", 0.0865, 0.0034, 0.7386], ["Sr", 0.3999, 0.4949, 0.5662], ["O", 0.5598, 0.9322, 0.4381], ["Hf", 0.263, 0.0445, 0.5548], ["Sr", 0.5691, 0.7053, 0.4566], ["Hf", 0.7759, 0.9563, 0.8213], ["O", 0.6833, 0.3336, 0.8343], ["O", 0.9753, 0.7049, 0.2848], ["O", 0.6656, 0.0489, 0.8084], ["O", 0.2345, 0.1704, 0.6228], ["Sr", 0.8232, 0.4083, 0.4159], ["O", 0.853, 0.3157, 0.233], ["Sr", 0.117, 0.4384, 0.2625], ["Sr", 0.3076, 0.7936, 0.4912], ["O", 0.4176, 0.2455, 0.5405], ["O", 0.3732, 0.6652, 0.7861], ["Sr", 0.1327, 0.9983, 0.4041], ["O", 0.5055, 0.224, 0.7248], ["O", 0.7898, 0.9071, 0.7495], ["H", 0.039, 0.2083, 0.1902], ["H", 0.9913, 0.7467, 0.2516], ["H", 0.8394, 0.3093, 0.1967], ["H", 0.3095, 0.5976, 0.1758], ["H", 0.8863, 0.9017, 0.907], ["H", 0.4235, 0.4978, 0.8812], ["H", 0.6615, 0.8811, 0.9202], ["H", 0.5243, 0.3828, 0.89]]}, "definitions": "The barrier for holes is the channel's valence edge less the insulator's, and that for electrons is the insulator's conduction edge less the channel's. By our own rule, the glass's valence edge passes over one filled level for every 20 anions, which in oxides usually puts it 0.2 to 0.7 eV under the highest, and with nitrogen can put it further. Its conduction edge passes over up to as many empty levels that are spread over fewer than ten atoms.", "notes_on_the_results": {"why_null": "Most of this design's stacks have no gap, so charge can cross their interfaces and pin the line-up. The mean barriers are left null, as are those of each stack with no gap."}, "run_times": ["r²SCAN and HSE06 on the channel in our DFT code, 2 runs (3 to 12 atoms): 8 to 30 s each on 16 vCPUs (AMD EPYC, Intel Xeon).", "melt, quench and vibrations of the glass with PET-MAD, 6 runs (99 atoms): 1,727 to 2,499 s each on 4 vCPUs (AMD EPYC).", "r²SCAN relaxation of the glass in our DFT code, 6 runs (99 atoms): 224 to 1,028 s each on 16 vCPUs (AMD EPYC, Intel Xeon).", "levels of the glass in our DFT code, once with HSE06 and twice with dielectric-dependent PBE0, 6 runs (99 atoms): 492 to 1,170 s each on 16 vCPUs (AMD EPYC, Intel Xeon).", "melt and quench of the film with PET-MAD, 16 runs (120 atoms): 1,386 to 1,909 s each on 4 vCPUs (AMD EPYC).", "relaxation of the sheet on the film with PET-MAD and D3, 16 runs (156 atoms): 379 to 689 s each on 4 vCPUs (AMD EPYC).", "r²SCAN+rVV10 relaxation of the stack in our DFT code, 16 runs (156 atoms): 99 to 565 s each on 16 vCPUs (AMD EPYC, Intel Xeon)."]}